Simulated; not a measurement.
{"formula": "MgTi11O20", "space_group": "Cm", "property": "magnetic ground state among collinear orders", "method": {"name": "r²SCAN+U (U = 1.4 eV on Ti)", "program": "dft", "known_error": "On oxides and halides with a U in our tests, it told rightly whether a magnet has a net moment or is an antiferromagnet in 158 of 184, missed measured ordered moments by 0.3 μB on average, and gave an order to 10 of 11 that really have none."}, "notes": ["The moments are spins alone, and a site's is that within a sphere whose radius is about 0.4 of its atom's shortest bond.", "A label such as Ti1 counts that element's sites, in the structure's order.", "A U can give moments to a compound with one d electron that really has none, as it does the metal SrVO₃, and VO₂, whose ions really pair."], "caution": "Some of these results are doubtful; see the notes after them.", "structure": {"cell": {"a": 7.584, "b": 19.995, "c": 5.304, "beta": 110.71}, "sites": [["Mg", "2a", -0.0065, 0, -0.0107], ["Ti", "2a", 0.4932, 0, 0.0041], ["Ti", "4b", 0.3028, 0.2499, 0.2265], ["Ti", "4b", 0.325, 0.0942, 0.34], ["Ti", "4b", 0.3324, 0.4068, 0.3459], ["Ti", "4b", 0.4679, 0.1563, 0.8864], ["Ti", "4b", 0.4668, 0.3444, 0.8831], ["O", "2a", 0.2901, 0, 0.1321], ["O", "2a", 0.7707, 0, 0.149], ["O", "4b", 0.0136, 0.2504, 0.069], ["O", "4b", 0.057, 0.4096, 0.239], ["O", "4b", 0.0502, 0.0899, 0.2308], ["O", "4b", 0.2383, 0.34, 0.9951], ["O", "4b", 0.2509, 0.1605, 0.9911], ["O", "4b", 0.3733, 0.3185, 0.5096], ["O", "4b", 0.3807, 0.1846, 0.5325], ["O", "4b", 0.4188, 0.4328, 0.6903], ["O", "4b", 0.4299, 0.0656, 0.729]], "relaxed_in": "r²SCAN+U (U = 1.4 eV on Ti)", "starting_structure": "a calculated one from the Materials Project"}, "values": {"magnetic_order": "antiferromagnetic", "kind_of_order_is_decided_in_this_method": true, "net_moment_μB_per_formula_unit": 0.0, "site_moments_μB": {"Ti1": [0.05, -0.05], "Ti2": [0.66, -0.66], "Ti3": [0.66, -0.66], "Ti4": [0.07, -0.07], "Ti5": [0.07, -0.07], "Ti6": [0.6, -0.6], "O8": [0.03, -0.03]}, "list_of_orders": [{"order": "the ground state's order (spins opposed in none of the Ti2–Ti3 pairs at 3.16 Å, all of the Ti3–Ti6 pairs at 3.17 Å, all of the Ti2–Ti6 pairs at 3.18 Å, none at 3.77 Å, none of the Ti3–Ti3 pairs at 3.77 Å and none of the Ti2–Ti2 pairs at 3.79 Å)", "energy_meV_per_magnetic_atom": -1.6}, {"order": "spins opposed in none of the Ti2–Ti3 pairs at 3.16 Å, all of the Ti3–Ti6 pairs at 3.17 Å, all of the Ti2–Ti6 pairs at 3.18 Å, none at 3.77 Å, all of the Ti3–Ti3 pairs at 3.77 Å and none of the Ti2–Ti2 pairs at 3.79 Å", "energy_meV_per_magnetic_atom": -1.5}, {"order": "spins opposed in all of the Ti2–Ti3 pairs at 3.16 Å, none of the Ti3–Ti6 pairs at 3.17 Å, all of the Ti2–Ti6 pairs at 3.18 Å, none at 3.77 Å, none of the Ti3–Ti3 pairs at 3.77 Å and none of the Ti2–Ti2 pairs at 3.79 Å", "energy_meV_per_magnetic_atom": -0.3}, {"order": "parallel spins", "energy_meV_per_magnetic_atom": 0}, {"order": "spins opposed in none of the Ti2–Ti3 pairs at 3.16 Å, none of the Ti3–Ti6 pairs at 3.17 Å, half of the Ti2–Ti6 pairs at 3.18 Å, all at 3.77 Å, none of the Ti3–Ti3 pairs at 3.77 Å and all of the Ti2–Ti2 pairs at 3.79 Å", "energy_meV_per_magnetic_atom": 0.7}]}, "ground_state": {"method": "r²SCAN+U", "program": "dft", "energy_above_hull_meV_per_atom": 0}, "notes_on_the_results": {"notes": ["By their coarse meshes of k-points, the list's energies can be several meV off.", "An estimate puts this formula's other structure higher. It rests on a stored DFT result in the DFT code's r²SCAN+U+rVV10, shifted by a fit to the scale of the DFT code's r²SCAN+U. Only the shift depends on a structure that a learned potential relaxed.", "Spins are opposed in all of the Ti2–Ti6 pairs at 3.17 Å and in all of the Ti3–Ti6 pairs at 3.18 Å. The spins form (001) layers 2.0 to 3.0 Å apart, two up and two down. The pairs that O bridges at over 140° are Ti–O–Ti at 3.77 Å (151°), all parallel.", "This is the lowest state found from 44 collinear starts. The list's distances and energies, per magnetic atom, are from rougher runs with fewer k-points, on the structure relaxed from parallel spins. With the two compared states relaxed and with the full k-points, this state lies 2.1 meV per magnetic atom below parallel spins. The list leaves out further states, from −0.1 up. The atoms that count as magnetic here are 6/11 of the Ti.", "The electrons with a U may settle in several states, and this is the lowest that a search found in this cell."]}}